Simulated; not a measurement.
{"formula": "PbNbS2", "space_group": "P6_3/mmc", "property": "orbital make-up of the electronic states", "method": {"name": "r²SCAN, with Löwdin's projections of the states", "program": "our DFT code", "known_error": "In our tests on 61 crystals, our DFT code and VASP agreed within 0.05 eV on a centre and 1 point on a share nine times in ten, but another choice of orbitals often changes a share by 10 to 60% of itself, and typically moves a centre by 0.1 eV, or by 0.3 for an early metal's d and 0.7 for a metal's p."}, "notes": ["Our DFT code projects the states on free atoms' orbitals, made orthogonal by Löwdin's method, and our own script averages over energy, so counts and shares are approximate.", "A shell's centre is the mean energy of the middle 80% of its filled states, over all its element's atoms, and its marks are the means around their 10% and 90% points. Its count includes its share of the bonds, so a formally empty shell has one too.", "Energies are from the Fermi level, and states are counted down to −17 eV. A shell may have gaps between its marks, so its centre is a mean and needn't be a level. Weight in a distant band can pull a mark far out, and the centre too.", "Densities of states are of both spins, and are converged to about 5%, except beside narrow peaks and in dips. Those at the Fermi level are averaged over about 0.1 eV, so beside a steep edge they take in its tail.", "The rest of the states lies in shells that aren't named, such as most elements' outer s, or in no orbital, as between the atoms. Most metals' empty p shells aren't projected on, so their neighbours' counts and shares take in part of that weight.", "These states are calculated without spin–orbit coupling, which would split Pb 6p."], "structure": {"cell": {"a": 3.379, "c": 17.85}, "sites": [["Pb", "2a", 0, 0, 0], ["Nb", "2c", "1/3", "2/3", 0.25], ["S", "4e", 0, 0, 0.1639]], "relaxed_in": "r²SCAN", "starting_structure": "a calculated one from the Materials Project"}, "values": {"filled_shells": {"Pb 6s": {"electrons_per_atom": 1.8, "centre_eV": -8.19, "lower_mark_eV": -10.4, "upper_mark_eV": -3.4}, "Pb 6p": {"electrons_per_atom": 2.0, "centre_eV": null, "lower_mark_eV": null, "upper_mark_eV": -0.6}, "Nb 4d": {"electrons_per_atom": 4.1, "centre_eV": null, "lower_mark_eV": null, "upper_mark_eV": -0.3}, "S 3p": {"electrons_per_atom": 4.5, "centre_eV": -3.69, "lower_mark_eV": -5.6, "upper_mark_eV": -2.0}}, "states_at_the_fermi_level_per_eV_per_atom": 0.3, "mean_states_per_eV_per_atom_in_ranges_from_the_fermi_level": {"−1.5 to 0 eV": 0.39, "−0.3 to 0 eV": 0.54, "0 to 0.3 eV": 0.21, "0 to 1.5 eV": 0.19}, "shares_at_the_fermi_level_percent": {"Nb 4d": 55, "Pb 6p": 22, "S 3p": 14, "Pb 6s": 5, "the rest": 4}, "states_at_the_fermi_level_per_eV_per_atom_of_its_element": {"Pb 6s": 0.066, "Pb 6p": 0.26, "Nb 4d": 0.67, "S 3p": 0.084}}, "ground_state": {"method": "r²SCAN", "program": "our DFT code", "energy_above_hull_meV_per_atom": 0, "magnetic_order": "none"}, "notes_on_the_results": {"notes": ["Part of Pb 6p lies far down, among the s bands, which pull its lower mark down to −9.9 eV, and can pull its centre too, which comes out at −3.25 eV, so neither is given as a value.", "Part of Nb 4d lies far down, among the s bands, which pull its lower mark down to −8.9 eV, and can pull its centre too, which comes out at −2.96 eV, so neither is given as a value.", "Within 1.5 eV of the Fermi level the density of states, per eV and atom and averaged over about 0.1 eV, is highest (0.81) at −0.50 eV. It stays above half of that from −0.72 to −0.08 eV. Within 1.5 eV of the Fermi level it is lowest (0.12) at +0.80 eV.", "The remaining notes are on the crystal's structure and ground state.", "Spin–orbit coupling takes the ground state's density of states at the Fermi level from 0.30 to 0.43 per eV per atom."]}, "run_times": {"this_property": ["Our DFT code, r²SCAN single point with density of states (8 atoms, 432 k-points, 1,936-point k-mesh for the density of states): 29 s on 4 vCPUs (AMD EPYC)."]}}